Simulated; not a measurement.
{"formula": "Sc3AgC", "space_group": "Pm-3m", "property": "Bader charges", "method": {"name": "r²SCAN, with Bader's analysis of the density", "program": "our DFT code", "known_error": "In our tests on over 100 crystals, our DFT code's and VASP's mean charges of an element differed by 0.01 e in the median, and by about 0.3 e at most, in perchlorates, where our DFT code's match a calculation with all the electrons."}, "notes": ["A Bader charge is not an oxidation state: in a salt it's usually smaller, and in an alloy it also counts how the atoms share the space.", "Our own script averages the atoms' charges, and gives any maximum of the density on a bond between two like atoms of a non-metal or metalloid to those atoms.", "Electrons between the atoms, as in an electride, count as an atom's unless the density has a maximum there."], "caution": "The crystal's structure or ground state is in some doubt; see the notes after the results.", "values": {"mean_charges_e": {"Sc": 1.55, "Ag": -2.27, "C": -2.4}, "mean_basin_volumes_Å3": {"Sc": 12.1, "Ag": 37.5, "C": 18.1}}, "structure": {"cell": {"a": 4.513}, "sites": [["Sc", "3c", 0, 0.5, 0.5], ["Ag", "1a", 0, 0, 0], ["C", "1b", 0.5, 0.5, 0.5]], "relaxed_in": "r²SCAN", "starting_structure": "a calculated one from the Open Quantum Materials Database"}, "ground_state": {"method": "r²SCAN", "program": "our DFT code", "energy_above_hull_meV_per_atom": 19, "magnetic_order": "ferromagnetic"}, "notes_on_the_results": {"notes": ["The remaining notes are on the crystal's structure and ground state.", "The crystal lies 19 meV per atom above another structure of this formula, one from OQMD in space group I4/mcm.", "DFT often gives a metal weak moments that the real one lacks, so this one's may not be real."]}, "run_times": {"this_property": ["Our DFT code, r²SCAN single point with Bader charges (5 atoms, 11×11×11 k-mesh, spin-polarised): 20 s on 4 vCPUs (Intel Xeon)."]}}